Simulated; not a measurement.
{"formula": "LaIr2SnSb", "space_group": "P4/nmm", "property": "Mössbauer parameters", "of": {"nucleus": "119Sn"}, "method": {"name": "r²SCAN", "program": "dft", "known_error": "In our tests its isomer shifts missed 27 measured ones by 0.12 mm/s on average, and its splittings were typically a quarter off, and too large for tin(II)."}, "notes": ["The parameters are for atoms at rest. Velocities are for the γ ray of 23.87 keV. The splitting has the sign of eQVzz, for the excited level's tabulated quadrupole moment Q of −132 mb (Stone, IAEA, INDC(NDS)-0833, 2021).", "The isomer shift is against CaSnO₃ or SnO₂, from the density at the nucleus by a straight line that is fitted to the measured shifts of 27 sites. How well it ranks similar crystals hasn't been tested.", "Spin–orbit coupling is left out, which can move the gradients at and beside Ir, Sn and Sb. In our tests it moved some heavy elements' by next to nothing, and Bi's in Bi₂Se₃ by over half."], "structure": {"origin_choice": 2, "cell": {"a": 4.434, "c": 11.035}, "sites": [["La", "2c", 0.25, 0.25, 0.2518], ["Ir", "2a", 0.75, 0.25, 0], ["Ir", "2c", 0.25, 0.25, 0.6351], ["Sn", "2b", 0.75, 0.25, 0.5], ["Sb", "2c", 0.25, 0.25, 0.8668]], "relaxed_in": "r²SCAN", "starting_structure": "a guess, made by putting other elements into another crystal's structure, and relaxing or resizing it with learned potentials"}, "values": {"sites": {"Sn": {"isomer_shift_mm_per_s": 1.5, "quadrupole_splitting_mm_per_s": 0.66, "Vzz_1e21_V_per_m2": -8.01, "asymmetry": 0, "Vzz_axis": "along c"}}}, "ground_state": {"method": "r²SCAN", "program": "dft", "energy_above_hull_meV_per_atom": 0, "magnetic_order": "none"}, "notes_on_the_results": {"notes": ["By Löwdin's projections, Sn's valence shell holds 1.31 s and 2.78 p electrons, of which the p orbital along the axis of Vzz holds 1.02 electrons, and the two across it 0.88 each on average. These counts move charge from anions to cations, so they compare only between sites with like neighbours, and to about 0.03 electron. In our tests an imbalance of under 0.2 electron followed the gradient poorly. In a few test crystals an s electron was worth about +3.6 mm/s of shift, and a p electron −0.4."]}, "run_times": {"this_property": ["r²SCAN single point with electric field gradients (10 atoms, 1,960 k-points): 22 s on 16 vCPUs (AMD EPYC).", "r²SCAN single point with electric field gradients (10 atoms, 784 k-points): 41 s on 4 vCPUs (AMD EPYC).", "r²SCAN single point (10 atoms, 384 k-points): 39 s on 4 vCPUs (AMD EPYC).", "Together these used 11 vCPU-minutes."]}}